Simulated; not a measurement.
{"formula": "Cr3Ga4", "space_group": "C2/m", "property": "plasma frequency and Fermi velocity", "method": {"name": "r²SCAN", "program": "The DFT code and BoltzTraP2 26.3.1", "known_error": "In our tests on 28 metals, its plasma frequencies missed the measured ones by 13% in the median and were mostly too high, most of all in the magnets Fe and FeSn, at 1.7 and 2.6 times the measured."}, "notes": ["BoltzTraP2 interpolated the bands from 1829 irreducible k-points. The sums over the Fermi surface are at 300 K, without spin–orbit coupling. The plasma frequency is Drude's, unscreened. All electrons are taken to have one mean free path λ, which isn't calculated. Correlations that make electrons heavier are left out.", "These are the figures of the magnetic order that is given, and can change much with that order.", "The remaining notes are on the crystal's structure and ground state.", "r²SCAN puts the magnetic metals Cr, Fe and Co too low in energy beside many of their compounds, so one that has been made can seem unstable, most of all where that element is among its competing phases.", "r²SCAN can give a metal moments that are too large, or that the real one lacks, and can choose the wrong order.", "r²SCAN's large moments on Cr made several metals' volumes over 5% too large in our tests."], "caution": "The crystal's structure or ground state is in some doubt; see the notes after the results.", "structure": {"cell": {"a": 10.493, "b": 7.911, "c": 8.192, "beta": 106.8}, "sites": [["Cr", "2a", 0, 0, 0], ["Cr", "4i", 0.2344, 0, 0.6443], ["Cr", "4i", 0.5073, 0, 0.6925], ["Cr", "8j", 0.1373, 0.2014, 0.8401], ["Ga", "4i", 0.0494, 0, 0.3497], ["Ga", "4i", 0.2572, 0, 0.1025], ["Ga", "8j", 0.1077, 0.2853, 0.1488], ["Ga", "8j", 0.1408, 0.2989, 0.5335]], "relaxed_in": "r²SCAN", "starting_structure": "a measured one from the Crystallography Open Database"}, "values": {"plasma_frequency_eV": 1.67, "rms_fermi_velocity_1e5_m_per_s": 2.12, "resistivity_times_mean_free_path_1e-16_ohm_m2": 40.6, "lowest_plasma_frequency_eV": 1.13, "highest_plasma_frequency_eV": 2.13, "resistivity_times_mean_free_path_along_best_axis_1e-16_ohm_m2": 26.5, "resistivity_times_mean_free_path_along_worst_axis_1e-16_ohm_m2": 77.1}, "ground_state": {"method": "r²SCAN", "program": "dft", "energy_above_hull_meV_per_atom": 49, "magnetic_order": "antiferromagnetic"}, "notes_on_the_results": {"notes": ["The plasma frequency is 2.13 eV along b, 1.59 at 6° from [10−1] and 1.13 at 20° from [101], with a root mean square of 1.67. On their own k-mesh, these sums have 0.37 states per eV and atom at the Fermi level.", "The resistivity times λ is 26.5 × 10⁻¹⁶ Ω m² along b, 42.9 at 6° from [10−1] and 77.1 at 21° from [101], with a harmonic mean of 40.6.", "The remaining notes are on the crystal's structure and ground state.", "Its volume ends 7% larger than in the measured structure from which it began, which is beyond the usual error."]}, "run_times": {"this_property": ["r²SCAN single point with band energies, 21 runs (42 atoms, 162 k-points, spin-polarised): from 2.8 min (bands at 36 k-points) to 10 min (bands at 252 k-points) on 16 vCPUs (AMD EPYC), summing to 2.2 h.", "BoltzTraP2, band interpolation and Boltzmann transport, 5 runs (42 atoms, 24 bands): from 4 s (36 irreducible k-points) to 23 s (1,829 irreducible k-points) on 4 vCPUs (AMD EPYC), summing to 41 s.", "Together these used 35 vCPU-hours."]}}